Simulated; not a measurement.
{"formula": "Li2PbMnF6", "space_group": "R3", "property": "magnetic ground state among collinear orders", "method": {"name": "r²SCAN+U (U = 1.7 eV on Mn)", "program": "dft", "known_error": "On oxides and halides with a U in our tests, it told rightly whether a magnet has a net moment or is an antiferromagnet in 158 of 184, missed measured ordered moments by 0.3 μB on average, and gave an order to 10 of 11 that really have none. Its competing phases and elements may have used any of our builds. Put on one zero, their energies agreed within 0.13 meV per atom in nine of ten, but about one magnetic run in fifty ended in another state."}, "notes": ["The moments are spins alone, and a site's is that within a sphere whose radius is about 0.4 of its atom's shortest bond.", "The values with spin–orbit coupling rest on a further run, with no atom moved and the spins started along c. All the others leave it out.", "In our tests on five chlorides and bromides, the gap in r²SCAN with a U was up to 1.5 eV too narrow. We have tested no fluoride, whose gap may be several eV too narrow.", "With spin–orbit coupling a gap in r²SCAN+U is usually too narrow, so it needn't be nearer the real one than the gap without."], "caution": "Some of these results are doubtful; see the notes after them.", "structure": {"cell": {"a": 5.402, "c": 14.037}, "sites": [["Li", "3a", 0, 0, 0], ["Li", "3a", 0, 0, 0.4969], ["Pb", "3a", 0, 0, 0.2286], ["Mn", "3a", 0, 0, 0.7089], ["F", "9b", 0.0082, 0.3726, 0.7624], ["F", "9b", 0.0143, 0.5665, 0.2655]], "relaxed_in": "r²SCAN+U (U = 1.7 eV on Mn)", "starting_structure": "a calculated one from the Alexandria database"}, "values": {"magnetic_order": "antiferromagnetic", "kind_of_order_is_decided_in_this_method": false, "net_moment_μB_per_formula_unit": 0.0, "site_moments_μB": {"Mn": [4.27, -4.27]}, "with_spin_orbit": {"sizes_of_spin_moments_μB": {"Mn": 4.27}}, "without_it_on_the_same_k_points": {"sizes_of_spin_moments_μB": {"Mn": 4.27}}, "list_of_orders": [{"order": "the ground state's order (spins opposed in 2/3 of the Mn–Mn pairs at 5.40 Å and 2/3 at 5.62 Å)", "energy_meV_per_magnetic_atom": -0.3}, {"order": "spins opposed in none of the Mn–Mn pairs at 5.40 Å and all at 5.62 Å", "energy_meV_per_magnetic_atom": -0.3}, {"order": "spins opposed in 2/3 of the Mn–Mn pairs at 5.40 Å and 1/3 at 5.62 Å", "energy_meV_per_magnetic_atom": -0.2}, {"order": "parallel spins", "energy_meV_per_magnetic_atom": 0}]}, "ground_state": {"method": "r²SCAN+U", "program": "dft", "energy_above_hull_meV_per_atom": 43}, "notes_on_the_results": {"notes": ["By their coarse meshes of k-points, the list's energies can be several meV off.", "The lowest orders that were compared lie within 1 meV per magnetic atom of each other, so in this method the crystal would order only below about 10 K, if at all, unless other pairs of spins couple more strongly.", "The magnetic order is undecided, since the lowest states are too close to rank with confidence. One of them has a net moment of 5.0 μB per formula unit, and the values are for another. Spins are opposed in 2/3 of the Mn–Mn pairs at 5.40 Å and in 2/3 at 5.62 Å. The spins form alternating (012) layers, 3.9 Å apart.", "This is the lowest state found from four collinear starts. The list's distances and energies, per Mn, are from rougher runs with fewer k-points, on the structure relaxed from parallel spins. With the full k-points, and relaxed only where that promised a gain, this state lies 0.3 meV per Mn below parallel spins. Relaxing this order promised next to no gain, so its structure is the one to which the parallel start relaxed. The gap depends on the order: in r²SCAN+U and on the same k-points, another state, with a net moment of 5.0 μB per formula unit, has a gap that is 0.11 eV narrower."]}}